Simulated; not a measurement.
{"material": "amorphous Ta₇₄Zr₂₁Si₅ oxide", "family": "optical oxide films and glasses", "design": {"base": "Ta", "second": "Si", "second_percent": 5, "third": "Zr", "third_percent": 21, "fourth": null, "fourth_percent": 0}, "nominal_atomic_percent": {"O": 70.33, "Si": 1.48, "Ta": 21.96, "Zr": 6.23}, "method": "One cell of this glass, which learned potentials quenched from the melt and DFT then relaxed. One cell's values scatter about the glass's. Springs kept the hot anions from pairing. So fast a quench leaves more disorder than a real glass has, and the composition may really crystallise or unmix. VASP then calculated the cells in r²SCAN+rVV10 at one k-point, without spin. A cell counts as relaxed if no force is over 0.15 eV/Å. A learned potential proposes how the ions follow a strain or a field, and directions in which it slides are pinned. That can leave one cell's modulus a fifth too high. The moduli are Voigt's averages, an upper bound. Neighbours are counted within 1.32 times the cation's usual distance to its three nearest anions, and their means are over the cations. The mean bond length averages each kind of bond's median. The formation energy is from the elements' crystals and molecules, whose runs had their own cutoff and k-meshes, with no correction. The electrons' responses are plain r²SCAN's. The spectrum is of independent electrons on a finer mesh, with the empty bands raised by HSE06's shift. Tauc's line is fitted where α is 30,000 to 200,000 per cm, and no gap is given where it ends well below the cells' lowest transitions. The index is at 633 nm, from ε∞ in a finite field, with that spectrum's dispersion.", "check_against_measurements": {"summary": "Against measurements on dense films and bulk glasses of oxides and oxynitrides, this method's mean error, and its root-mean-square error in a change, were: density 1% low and 5% (45 cases); Young's modulus 18% low and 21% (29 cases); index 1% high and 3% (34 cases); dielectric constant κ 3% low and 37% (76 cases); Tauc gap 13% low and 23% (31 cases, and 1 with no value). Over amorphous materials of all sorts, they were 1% high and 2% for 50 bond lengths, and 1% high and 13% for 53 coordination numbers. No formation energy or thermal conductivity was compared.", "properties": {"density": {"bar": "met", "least_change_taken_as_resolved": "12%"}, "Young's modulus": {"bar": "missed, with an error in a change of 21% (23% among films), against a bar of 11% and 64% for predicting no change", "least_change_taken_as_resolved": "26%"}, "refractive index": {"bar": "missed, with an error in a change of 4.1% among films, against a bar of 3.5% and 19% for predicting no change", "least_change_taken_as_resolved": "7%"}, "dielectric constant κ": {"bar": "missed, with an error in a change of 37% (45% among films), against a bar of 15% and 90% for predicting no change", "least_change_taken_as_resolved": "57%"}, "Tauc gap": {"bar": "missed, with an error in a change of 23%, against a bar of 9% and 39% for predicting no change", "least_change_taken_as_resolved": "26%"}, "mean bond length": {"bar": "missed, with an error in a change of 2.7% among films, against a bar of 2% and 22% for predicting no change", "least_change_taken_as_resolved": "4%"}, "mean coordination number": {"bar": "missed, with an error in a change of 13% (15% among films), against a bar of 10% and 69% for predicting no change", "least_change_taken_as_resolved": "17%"}}}, "atoms_in_the_cell": {"O": 71, "Si": 2, "Ta": 22, "Zr": 6}, "density_g_per_cm3": 7.026, "mean_coordination": 5.667, "mean_bond_length_angstrom": 1.967, "formation_energy_ev_per_atom": -3.147, "failures": ["It gave no elastic constants. They came out unstable, which this method's noise can cause."], "structure_from_the_learned_potential": {"cubic_cell_side_angstrom": 11.183, "positions_angstrom": {"O": [[9.146, 7.1, 5.61], [0.262, 1.465, 1.618], [8.685, 6.561, 8.262], [1.124, 2.51, 6.88], [7.062, 3.794, 1.648], [9.587, 3.023, 2.102], [9.417, 1.261, 8.126], [8.166, 6.028, 3.106], [5.666, 3.594, 6.999], [3.372, 7.816, 7.074], [9.841, 3.32, 6.621], [9.037, 9.515, 6.945], [6.277, 11.104, 6.784], [5.131, 1.124, 2.015], [9.865, 10.802, 2.104], [0.087, 1.751, 4.142], [6.137, 6.606, 1.091], [2.564, 11.025, 6.169], [1.91, 1.424, 9.094], [4.592, 1.862, 5.369], [7.725, 9.243, 1.263], [7.138, 0.189, 3.716], [0.055, 10.629, 5.04], [4.956, 10.067, 4.694], [6.187, 7.908, 3.58], [6.978, 5.258, 5.339], [4.791, 9.513, 2.078], [0.293, 4.228, 4.526], [8.819, 0.697, 5.604], [3.623, 7.928, 3.925], [10.969, 5.056, 2.089], [4.754, 6.164, 5.7], [4.122, 0.31, 8.018], [6.703, 8.178, 6.089], [3.534, 4.164, 4.838], [0.518, 8.286, 7.02], [1.962, 3.282, 2.18], [4.18, 7.76, 10.858], [3.044, 1.522, 0.508], [7.091, 7.783, 10.126], [0.151, 8.873, 2.864], [2.584, 9.937, 0.352], [8.521, 8.92, 4.017], [5.287, 10.413, 10.722], [0.151, 10.97, 7.767], [10.082, 8.694, 9.078], [1.845, 6.294, 5.4], [2.318, 9.569, 8.982], [5.864, 6.151, 8.266], [7.692, 10.539, 9.135], [8.659, 5.45, 10.9], [9.559, 2.557, 10.53], [11.137, 3.854, 8.785], [6.057, 1.673, 9.254], [4.043, 3.965, 0.79], [10.043, 11.127, 10.556], [6.051, 4.678, 10.352], [5.376, 9.068, 8.275], [5.047, 5.185, 3.19], [7.912, 1.193, 1.206], [2.526, 11.118, 2.835], [1.947, 6.917, 9.184], [2.264, 6.011, 2.666], [1.991, 4.801, 7.495], [6.479, 2.939, 4.039], [7.779, 3.955, 8.654], [3.813, 3.46, 8.97], [10.992, 5.966, 7.11], [1.758, 3.629, 10.711], [1.238, 7.563, 0.432], [9.752, 7.282, 1.588]], "Si": [[2.696, 3.087, 0.745], [4.882, 8.851, 3.591]], "Ta": [[0.301, 4.229, 6.394], [6.754, 1.626, 2.673], [2.055, 11.076, 8.001], [9.233, 8.978, 2.308], [5.712, 3.438, 8.88], [2.5, 8.276, 10.446], [5.401, 4.022, 5.179], [3.624, 11.108, 1.366], [5.811, 10.801, 8.944], [9.426, 3.038, 8.676], [9.852, 7.71, 7.259], [5.575, 4.882, 1.41], [9.737, 1.256, 0.751], [3.277, 6.011, 4.229], [9.567, 10.443, 8.827], [0.206, 3.201, 2.851], [7.453, 6.068, 9.588], [1.738, 6.882, 7.302], [1.905, 3.308, 8.831], [7.51, 6.873, 4.63], [5.261, 7.459, 7.115], [4.483, 0.222, 6.012]], "Zr": [[0.5, 10.97, 3.21], [0.597, 7.012, 2.139], [7.683, 10.331, 5.461], [8.966, 5.033, 1.613], [6.007, 8.541, 0.461], [10.661, 1.05, 6.074]]}}, "structure_relaxed_by_dft": {"cubic_cell_side_angstrom": 11.057, "positions_angstrom": {"O": [[9.116, 7.023, 5.656], [0.243, 1.532, 1.585], [8.518, 6.615, 8.24], [0.981, 2.562, 6.734], [6.799, 3.737, 1.579], [9.324, 2.98, 2.155], [9.34, 1.383, 8.092], [8.336, 5.867, 3.195], [5.575, 3.402, 6.956], [3.334, 8.009, 6.651], [9.611, 3.58, 6.616], [8.915, 9.453, 6.919], [6.186, 10.988, 6.796], [5.006, 1.099, 1.997], [9.699, 10.817, 2.199], [0.124, 1.764, 4.102], [6.826, 6.288, 0.894], [2.49, 10.805, 6.116], [1.861, 1.309, 8.859], [4.458, 1.821, 5.337], [7.714, 9.341, 1.214], [7.102, 0.294, 3.669], [0.007, 10.467, 4.953], [5.082, 9.933, 4.682], [6.26, 7.777, 3.282], [6.775, 5.264, 5.269], [4.844, 9.435, 2.121], [0.153, 4.291, 4.419], [8.699, 0.807, 5.604], [3.705, 7.817, 3.935], [10.749, 4.98, 1.819], [4.496, 5.916, 5.756], [4.025, 0.202, 7.972], [6.526, 8.049, 5.912], [3.485, 4.074, 4.497], [0.682, 8.307, 7.225], [1.916, 3.284, 2.156], [4.313, 7.137, 0.288], [2.894, 1.347, 0.461], [6.897, 7.882, 10.022], [0.157, 8.815, 2.552], [2.636, 9.413, 0.581], [8.454, 8.836, 4.019], [5.113, 10.147, 10.715], [0.101, 10.838, 7.694], [9.945, 8.673, 9.099], [1.742, 6.19, 5.349], [2.422, 9.349, 9.145], [5.854, 6.096, 8.16], [7.563, 10.493, 9.107], [8.746, 5.267, 10.522], [9.425, 2.616, 10.462], [11.021, 3.919, 8.724], [5.866, 1.591, 9.304], [4.009, 3.73, 0.747], [9.959, 11.053, 10.481], [5.829, 4.729, 10.228], [5.265, 8.895, 8.223], [4.806, 5.479, 2.858], [7.695, 1.192, 1.078], [2.551, 10.934, 2.836], [2.875, 6.753, 8.859], [2.021, 6.101, 2.63], [1.98, 4.743, 7.387], [6.323, 3.01, 3.966], [7.545, 3.934, 8.606], [3.714, 3.424, 8.878], [10.964, 6.049, 7.22], [1.675, 3.489, 10.574], [1.244, 7.102, 10.994], [9.503, 7.267, 1.428]], "Si": [[2.604, 2.93, 0.723], [4.966, 8.727, 3.587]], "Ta": [[0.253, 4.336, 6.306], [6.625, 1.691, 2.586], [2.006, 10.696, 7.964], [9.169, 8.962, 2.306], [5.598, 3.353, 8.827], [2.82, 7.875, 10.426], [5.257, 3.956, 5.198], [3.613, 10.862, 1.32], [5.686, 10.627, 8.966], [9.276, 3.171, 8.618], [9.797, 7.681, 7.347], [5.406, 4.927, 1.186], [9.553, 1.304, 0.765], [3.185, 5.956, 4.081], [9.43, 10.426, 8.761], [0.128, 3.245, 2.787], [7.282, 6.111, 9.613], [1.896, 6.857, 7.174], [1.819, 3.207, 8.684], [7.571, 6.788, 4.595], [5.15, 7.38, 7.015], [4.393, 0.168, 5.979]], "Zr": [[0.534, 10.928, 3.156], [0.466, 6.924, 1.729], [7.58, 10.307, 5.419], [8.689, 4.976, 1.444], [6.107, 8.295, 0.772], [10.577, 1.046, 5.993]]}}, "run_times": ["melt and quench on the learned potential PET-MAD-S 1.6 (with VASP's single points, to correct its pressure), 6 runs (98 to 101 atoms): 5,810 to 7,485 s each on 4 vCPUs (AMD EPYC).", "r²SCAN+rVV10 relaxation in VASP, 6 runs (98 to 101 atoms): 368 to 6,227 s each on 16 vCPUs (AMD EPYC, Intel Xeon).", "r²SCAN response to a field in VASP, 4 runs (98 to 101 atoms): 1,475 to 5,356 s each on 16 vCPUs (AMD EPYC, Intel Xeon).", "r²SCAN+rVV10 force constants in VASP, 4 runs (98 to 101 atoms): 580 to 1,008 s each on 16 vCPUs (AMD EPYC, Intel Xeon).", "r²SCAN+rVV10 elastic constants in VASP, 5 runs (98 to 101 atoms): 762 to 1,281 s each on 16 vCPUs (Intel Xeon).", "HSE06 levels in VASP, 4 runs (98 to 101 atoms): 265 to 329 s each on 16 vCPUs (AMD EPYC, Intel Xeon).", "r²SCAN optical spectrum in VASP, 4 runs (98 to 101 atoms): 528 to 1,144 s each on 16 vCPUs (AMD EPYC, Intel Xeon).", "r²SCAN response to a field in VASP (again, by damped steps, as the Born charges had missed their sum rule) (98 atoms): 6,433 s on 16 vCPUs (AMD EPYC).", "r²SCAN+rVV10 elastic constants in VASP, with no result: 3,378 s on 16 vCPUs (AMD EPYC)."]}